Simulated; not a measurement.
{"molecule": "Ca(OH)", "what": "The cross section and rate for the ionisation of hydroxocalcium by electrons, with its polarisability, in the gas", "formula": "HCaO", "ligands": {"OH": "hydroxo"}, "about": "Each species is calculated as one molecule in vacuum, in its lowest form found. Molecules are chosen to fill series, and some have never been made.", "series": ["The ions of M(OH), in the gas", "The ions of CaX, in the gas"], "method": {"structure": "The lowest form found of the neutral, a doublet, from starts that the learned potential OrbMol-v2 proposed. It was relaxed in ωB97X-D3(BJ), in PySCF.", "cross_section": "The binary-encounter-Bethe (BEB) model of Kim and Rudd (Phys. Rev. A 50, 3954), a formula with no fitted constant, on the binding and kinetic energies of Hartree–Fock orbitals from PySCF 2.15.1. Those are in def2-TZVP. The level with the largest share (94%) of the orbital that ωB97X-D3(BJ)'s ion lacks is moved to ωB97M-V's vertical ionisation energy, as is any that lies above that, and the others keep Hartree–Fock's energies, which are often too deep. The rates depend strongly on those levels, so they're rougher than the peak. It's the total over all the ions that a collision gives, but leaves out excitation followed by autoionisation. Orbitals of like energies are listed together. Atoms beyond Ne have that basis uncontracted, and SBKJC core potentials, after Huo and Kim (Chem. Phys. Lett. 319, 576). Ionisation from those cores is left out.", "on_G₀W₀'s_levels": "The same sum, on ωB97X-D3(BJ)'s orbitals in that basis, with their binding energies from PySCF's G₀W₀ (density-fitted, by analytic continuation), and with no level moved. Each estimates a band of the photoelectron spectrum, without spin–orbit coupling, though beyond about 20 eV a real band often breaks up into satellites. Levels that DFT puts deeper than 40 eV only keep DFT's energies, and are marked so. A level's make-up is Löwdin's, in the free atoms' orbitals. Each spin has levels of its own, which only roughly stand for the ion's multiplets.", "dipole_and_polarisability": "ωB97M-V without its VV10 term, in PySCF, with all electrons in x2c-TZVPPall and diffuse functions. The polarisability is the electronic part alone, from the dipole in small static fields."}, "checks_against_measurements": ["On 13 measured peak cross sections of main-group molecules (etchants, CO2 and halides of Si, Ga, Ge and Sn), BEB on Hartree–Fock's levels is off by a mean of 1.54 Å² (20.6%), and it misses the limits that were set beforehand (20% in values, 50% in their differences, and 85% of those with the right sign). Its mean signed error is -9.8%, and its largest is 3.71 Å². Its differences between related molecules are 38% off, and 10 of the 11 that are clearly not zero have the right sign. On those 13, BEB on G₀W₀'s levels is off by 22.7%, and misses the limits too. On 7 more (alcohols, oxides of nitrogen and C2H2), which are too few to judge, the two are off by 12.5% and 20.6%, or 16.1% and 19.5% with a rough value for SiMe4.", "The rates, and the cross sections away from the peak, aren't checked.", "On 240 measured photoelectron bands up to 20 eV, of 50 small closed-shell molecules with no metal (matched in order), G₀W₀ is off by a mean of 0.24 eV (1.6%) and at most 1.0 eV, which passes the limit of 3% that was set beforehand. On 58 measured first bands of closed shells, many with heavy atoms, G₀W₀ is off by a mean of 0.15 eV (1.3%) and at most 0.5 eV, which passes the limit of 3% that was set beforehand. Radicals' aren't checked.", "On 16 measured polarisabilities (of hydrides, halides, three metallocenes and OsO4), ωB97M-V is off by a mean of 0.31 Å³ (3.6%), which passes the limit of 6% that was set beforehand, as do its trends. It had no case like this one, so this counts as unchecked."], "vertical_ionisation_energy_eV": {"ωB97M-V": 5.42, "PBE0-D3(BJ)": 5.56, "r²SCAN-D4": 5.43, "B2GP-PLYP-D3(BJ)": 5.57, "CCSD(T)": 5.56}, "Hartree–Fock_orbitals_[binding_eV,kinetic_eV,electrons]": [[5.6, 3.0, 1, "moved to the ionisation energy"], [11.5, 55.0, 4], [16.1, 52.4, 2], [33.0, 73.1, 2], [556.9, 794.4, 2]], "BEB_cross_section_Å²": {"8 eV": 1.97, "10 eV": 2.98, "12 eV": 3.69, "15 eV": 4.63, "20 eV": 5.65, "30 eV": 6.5, "50 eV": 6.66, "70 eV": 6.33, "100 eV": 5.72, "200 eV": 4.21, "500 eV": 2.37, "1000 eV": 1.42}, "its_peak": {"eV": 42, "Å²": 6.7}, "BEB_rate_coefficient_for_Maxwellian_electrons_m³_per_s": {"kT = 2 eV": {"value": 3.9e-15, "with_the_methods'_highest_and_lowest_ionisation_energies": [3.5e-15, 3.9e-15]}, "kT = 3 eV": {"value": 1.3e-14, "with_the_methods'_highest_and_lowest_ionisation_energies": [1.1e-14, 1.3e-14]}, "kT = 5 eV": {"value": 3.6e-14, "with_the_methods'_highest_and_lowest_ionisation_energies": [3.3e-14, 3.6e-14]}, "kT = 10 eV": {"value": 9.2e-14, "with_the_methods'_highest_and_lowest_ionisation_energies": [8.8e-14, 9.2e-14]}}, "on_G₀W₀'s_levels": {"G₀W₀_levels_[binding_eV,kinetic_eV,electrons,make-up]": [[5.8, 3.4, 1, "83% Ca 4s"], [10.3, 55.6, 4, "97% O 2p"], [15.0, 54.2, 2, "75% O 2p"], [28.4, 73.7, 2, "78% O 2s"], [520.6, 793.8, 2, "100% O 1s", "DFT's"]], "BEB_cross_section_Å²": {"8 eV": 1.48, "10 eV": 2.42, "12 eV": 3.34, "15 eV": 4.39, "20 eV": 5.59, "30 eV": 6.62, "50 eV": 6.95, "70 eV": 6.68, "100 eV": 6.08, "200 eV": 4.51, "500 eV": 2.55, "1000 eV": 1.52}, "its_peak": {"eV": 46, "Å²": 6.97}, "BEB_rate_coefficient_for_Maxwellian_electrons_m³_per_s": {"kT = 2 eV": 3e-15, "kT = 3 eV": 1e-14, "kT = 5 eV": 3.2e-14, "kT = 10 eV": 8.9e-14}, "agreement": "Its first level, at 5.75 eV, is 6% above ωB97M-V's vertical ionisation energy. Its peak is 4% above that on Hartree–Fock's levels, and its rate at kT = 3 eV is 16% below theirs."}, "in_ωB97M-V": {"dipole_moment_D": 1.12, "mean_polarisability_Å³": 19.4}, "atoms_in_ωB97X-D3(BJ)_Å": "Ca 0.000 0.000 0.000; O -0.232 -1.068 1.655; H -0.344 -1.577 2.453", "run_times": ["ωB97X-D3(BJ) relaxations of a neutral species, with its vibrations, and its single points in four functionals and with spin–orbit coupling, and its ions at that structure, its Hartree–Fock orbitals and its dipole in small fields, in PySCF (3 atoms): 69 s on 4 vCPUs (AMD EPYC).", "ωB97X-D3(BJ) single points of a neutral and its cation, with the neutral's Hartree–Fock orbitals and G0W0 levels, in PySCF (3 atoms): 10 s on 4 vCPUs (AMD EPYC)."]}